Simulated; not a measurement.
{"formula": "RbGaSiO4", "space_group": "P31c", "property": "spin–orbit splittings at the band edges", "method": {"name": "r²SCAN with spin–orbit coupling", "program": "dft", "known_error": "In our tests on 11 semiconductors with no atom heavier than tellurium, r²SCAN's split-off energies were typically 5% under the measured ones (in Carrier and Wei, arXiv:cond-mat/0403409), while its gaps are usually too narrow, and its spin splittings have had only one test against measurement (Sakano et al., arXiv:1205.3005)."}, "notes": ["The bands, and so the gap, were made self-consistent with spin–orbit coupling, with no atom moved.", "The remaining notes are on the crystal's structure and ground state.", "The gap in r²SCAN is typically 20 to 30% too narrow, by our tests."], "caution": "The crystal's structure or ground state is in some doubt; see the notes after the results.", "structure": {"cell": {"a": 5.278, "c": 8.971}, "sites": [["Rb", "2a", 0, 0, 0], ["Ga", "2b", "1/3", "2/3", 0.1924], ["Si", "2b", "1/3", "2/3", 0.8086], ["O", "2b", "1/3", "2/3", 0.989], ["O", "6c", 0.0243, 0.3953, 0.7503]], "relaxed_in": "r²SCAN", "starting_structure": "a calculated one, made by putting other elements into a structure from the Materials Project or the Crystallography Open Database and relaxing it with the learned potential PET-OMat"}, "values": {"r²SCAN_gap_without_the_coupling_eV": 4.71, "r²SCAN_gap_with_the_coupling_eV": 4.7, "valence_top_at": "Γ", "conduction_bottom_at": "Γ", "valence_spin_splitting_meV": 0, "valence_spin_splitting_coefficient_α_eV_Å": "under 0.05", "conduction_spin_splitting_meV": 0, "conduction_spin_splitting_coefficient_α_eV_Å": "under 0.05"}, "ground_state": {"method": "r²SCAN", "program": "dft", "energy_above_hull_meV_per_atom": 6, "magnetic_order": "none"}, "notes_on_the_results": {"notes": ["Without the coupling, neither edge is a threefold level that lies clear of the other bands, so no split-off energy is given.", "Spins at the valence edge: the band's two branches lie within 1 meV of each other. Near Γ they have no splitting that is linear in k, or one with a coefficient under 0.05 eV Å.", "Spins at the conduction edge: the band's two branches lie within 1 meV of each other. Near Γ they have no splitting that is linear in k, or one with a coefficient under 0.05 eV Å.", "The remaining notes are on the crystal's structure and ground state.", "The crystal lies 6 meV per atom above another structure of this formula, one built by analogy with a form of RbAlSiO₄, in space group Pna2_1."]}, "run_times": {"this_property": ["r²SCAN+SOC single point with band energies (14 atoms, 48 k-points, with a search for the band edges over many further k-points): 38 s on 16 vCPUs (Intel Xeon)."]}}